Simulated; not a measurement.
{"formula": "Pb4Ga4GeS12", "space_group": "P-42_1c", "property": "an insulator's quasiparticle gap, with spin–orbit coupling", "method": {"name": "G₀W₀ with spin–orbit coupling, starting from the crystal as relaxed in r²SCAN", "program": "dft", "run_in": "G₀W₀ with spin–orbit coupling", "as_run": ["G₀W₀ from r²SCAN, by the DFT code, on the structure that r²SCAN relaxed in the DFT code, with the screening's full dependence on frequency and without phonons. Each band edge is then moved as spin–orbit coupling moves it in r²SCAN."], "by_quantity": ["band gap, least direct gap: G₀W₀ from r²SCAN, plus r²SCAN's shift by spin–orbit coupling"], "in_general": "One step of many-body perturbation theory corrects the band edges, usually r²SCAN's. With elements beyond Ni, each then moves as spin–orbit coupling moves it in r²SCAN. Excitons and phonons are left out. On 23 heavy-atom crystals it missed measured gaps by 0.2 eV on average and 0.9 at worst, mostly too wide. Beyond those, CsF's was 0.8 too narrow. Copper's filled d levels make gaps about 1 eV too narrow, probably partly because our basis is incomplete. The DFT code calculates the quasiparticle levels, and r²SCAN's with and without the coupling. Our own scripts extrapolate the first in plane waves and k-points, interpolate them onto the crystal's denser bands, and add the coupling's effect.", "caveats": ["No parameter was fitted to measurement, but r²SCAN is G₀W₀'s usual start here because it came nearest to measured gaps in tests, which may have included this crystal."]}, "notes": ["G₀W₀ from r²SCAN, by the DFT code, on the structure that r²SCAN relaxed in the DFT code, with the screening's full dependence on frequency and without phonons. Each band edge is then moved as spin–orbit coupling moves it in r²SCAN."], "values": {"band_gap_by_G₀W₀_plus_r²SCAN's_shift_by_spin–orbit_coupling_in_eV": 3.15, "least_direct_gap_by_G₀W₀_plus_r²SCAN's_shift_by_spin–orbit_coupling_in_eV": 3.27, "excess_of_the_least_direct_gap_over_the_band_gap_by_G₀W₀_plus_r²SCAN's_shift_by_spin–orbit_coupling_in_eV": 0.12}, "structure": {"cell": {"a": 12.782, "c": 6.21}, "sites": [["Pb", "8e", 0.0079, 0.3166, 0.4057], ["Ga", "8e", 0.148, 0.764, 0.957], ["Ge", "2a", 0, 0, 0], ["S", "8e", 0.019, 0.6406, 0.9652], ["S", "8e", 0.0923, 0.0966, 0.2294], ["S", "8e", 0.1898, 0.7943, 0.3092]], "relaxed_in": "r²SCAN", "starting_structure": "a measured one from the Crystallography Open Database"}, "notes_on_the_results": {"notes": ["Band gap in G₀W₀, with spin–orbit coupling: 3.15 eV, indirect, from M to a point near k = (0.29, 0.29, 0.44). The least direct gap is 3.27 eV, at a point near k = (0.29, 0.29, 0.44). Here k is in the reciprocal axes of the conventional cell. Without the coupling the band gap is 3.46 eV. The steps and the error that follow are of that gap.", "In r²SCAN, G₀W₀'s two edge states lie 2.68 eV apart. With bare exact exchange in place of r²SCAN's exchange and correlation they would lie 8.6 eV apart, so screening takes back 5.2 eV. The quasiparticles' weights Z are 0.76 at the top and 0.80 at the bottom.", "Convergence: 8 k-points, with the screening and the empty bands cut off at 100 eV, give an unconverged 3.34 eV. Extrapolating the mesh, from 4 and 8 points, changes that by 0.00 eV. Extrapolating the basis, by runs with harder PAW files and cutoffs of up to 260 eV on a coarser mesh, and by a remainder that is fitted to higher cutoffs in small cells, changes it by +0.12 eV. The numerical error is about ±0.06 eV, mostly from the basis."], "on_the_method": {"caveats": ["The numerical error is about ±0.06 eV, mostly from the basis."], "uncertainty_of_the_calculation": {"band gap": "0.06 eV"}}}, "run_times": {"this_calculation": ["G₀W₀@r²SCAN quasiparticle energies with their ground state, 3 runs (42 atoms): from 42 s (2 k-points, 2,498 bands, 100 eV screening cutoff) to 5.2 min (4 k-points, 2,498 bands, 100 eV screening cutoff) on 16 vCPUs, summing to 7.9 min.", "G₀W₀@r²SCAN quasiparticle energies with their ground state, 3 runs (42 atoms): from 4.6 min (8 k-points, 2,498 bands, 100 eV screening cutoff) to 24 min (2 k-points, 9,916 bands, 260 eV screening cutoff) on 60 vCPUs (AMD EPYC), summing to 33 min.", "r²SCAN single point with band energies, 2 runs (42 atoms, 12 k-points): 27 s (bands at 2 k-points) and 29 s (bands at 1 k-point) on 4 vCPUs (AMD EPYC).", "r²SCAN+SOC single point with band energies (42 atoms, 12 k-points, with a search for the band edges over many further k-points): 4.3 min on 16 vCPUs (AMD EPYC).", "Together these used 36 vCPU-hours."]}}